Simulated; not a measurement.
{"formula": "CeRhIn5", "space_group": "P4/mmm", "property": "the elastic constants, and the bulk, shear and Young's moduli", "method": {"name": "small strains, starting from the crystal as relaxed in r²SCAN+D3", "program": "our DFT code", "run_in": "r²SCAN+D3", "as_run": ["Our DFT code strained the relaxed crystal, in r²SCAN+D3."], "in_general": "The cell is strained slightly along each independent direction, its atoms are relaxed, and the elastic constants are read from the stresses, in the ground state's own method and magnetic order. The moduli are Hill's means for a dense polycrystal at 0 K. They say how a perfect crystal gives at first, and nothing of when it yields or breaks. Our DFT code, VASP or ABINIT gives the forces and stresses, and our own scripts fit the constants to them. Outside our DFT code they also relax the atoms, and they correct VASP's stress for its cutoff."}, "notes": ["Our DFT code strained the relaxed crystal, in r²SCAN+D3."], "caution": "Some of these results are doubtful; see the notes after them.", "values": {"bulk_modulus_in_GPa": null, "shear_modulus_in_GPa": null, "Young's_modulus_in_GPa": null}, "structure": {"cell": {"a": 4.658, "c": 7.487}, "sites": [["Ce", "1a", 0, 0, 0], ["Rh", "1b", 0, 0, 0.5], ["In", "1c", 0.5, 0.5, 0], ["In", "4i", 0, 0.5, 0.3045]], "relaxed_in": "r²SCAN+D3", "starting_structure": "a calculated one from the Materials Project"}, "notes_on_the_results": {"notes": ["Stiffness: no reliable result. The energy jumps in a strained cell, as it does where the electrons end in another state, so the stresses give no reliable elastic constants.", "A linear fit to the stresses all the same gives, in GPa, C₁₁ = 146, C₁₂ = 37.8, C₁₃ = 48.9, C₃₃ = 141, C₄₄ = 47.6, C₆₆ = 39.7 (atoms relaxed under strains of about 2%, x along a and y in the plane of a and b). Hill's mean of those gives a bulk modulus of 78.2 GPa and a shear modulus of 46.6 GPa. These numbers may be far off, and don't count as results."]}, "run_times": {"this_calculation": ["Our DFT code, r²SCAN+D3 relaxation in a fixed cell for the elastic constants, 5 runs (14 atoms, 11×11×11 k-mesh, spin-polarised): from 3.1 min (3 steps) to 28 min (5 steps) on 16 vCPUs, summing to 68 min."]}}